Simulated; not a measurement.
{"formula": "K3WBr2Cl6", "space_group": "C2/m", "property": "relaxed structure and formation energy", "method": {"name": "r²SCAN+U+rVV10 (U = 3 eV on W)", "program": "dft", "known_error": "On oxides and halides with a U in our tests, it missed measured formation enthalpies by 0.03 eV per atom and volumes by 2% on average. Its competing phases and elements may have used any of our builds. Put on one zero, their energies agreed within 0.13 meV per atom in nine of ten, but about one magnetic run in fifty ended in another state."}, "notes": ["The values with spin–orbit coupling rest on a further run, with no atom moved and the spins started along c. All the others leave it out.", "The hull is built from a list of measured and predicted phases of these elements, in the same method. Most of those were relaxed by a learned potential and then loosely by DFT, which in a few left the potential's cell as it was.", "The energies of the metals with a U, and of O₂, F₂ and Cl₂, each have a shift that is fitted to measured formation enthalpies.", "A label such as K1 counts that element's sites, in the structure's order.", "The formation energy is relative to bcc K, W's fitted energy, solid Br₂ and Cl₂'s fitted energy.", "Our list of phases has no other structure of this formula, so none was compared.", "The formation energy isn't corrected for spin–orbit coupling.", "The magnetic orders were compared without spin–orbit coupling, which is strong on W, and can change which is lowest.", "r²SCAN+U+rVV10 can choose the wrong magnetic order, or give one to a crystal that really has none.", "A U can give moments to a compound with one d electron that really has none, as it does the metal SrVO₃, and VO₂, whose ions really pair."], "caution": "Some of these results are doubtful; see the notes after them.", "structure": {"cell": {"a": 15.953, "b": 8.509, "c": 5.523, "beta": 91.44}, "sites": [["K", "2a", 0, 0, 0], ["K", "4f", 0.25, 0.25, 0.5], ["W", "2d", 0, 0.5, 0.5], ["Br", "4i", 0.1941, 0, 0.0915], ["Cl", "4i", 0.3826, 0, 0.7481], ["Cl", "8j", 0.0648, 0.304, 0.7348]], "relaxed_in": "r²SCAN+U+rVV10 (U = 3 eV on W)", "before_relaxation": {"source": "a calculated one from the Alexandria database", "space_group": "C2/m", "cell": {"a": 16.308, "b": 8.953, "c": 5.74, "beta": 90.95}, "sites": [["K", "2a", 0, 0, 0], ["K", "4f", 0.25, 0.25, 0.5], ["W", "2d", 0, 0.5, 0.5], ["Br", "4i", 0.1881, 0, 0.1361], ["Cl", "4i", 0.3846, 0, 0.7386], ["Cl", "8j", 0.0619, 0.3139, 0.7323]]}}, "values": {"formation_energy_eV_per_atom": -1.467, "energy_above_hull_meV_per_atom": 104, "band_gap_eV": 1.0, "gap_is_direct": true, "least_direct_gap_eV": 1.0, "density_g_per_cm3": 2.99, "volume_Å3_per_atom": 31.23, "magnetic_order": "ferromagnetic", "kind_of_order_is_decided_in_this_method": false, "net_moment_μB_per_formula_unit": 1.0, "band_gap_with_spin_orbit_eV": 0.82, "dimensions_of_bonding": 3, "is_polar": false, "nearest_neighbours_Å": {"W–Cl": 2.34, "K–Br": 3.13}, "neighbours": {"K1": "2 Br at 3.13 Å and 4 Cl at 3.16 Å", "K2": "4 Br (2 at 3.21 and 2 at 4.02 Å) and 4 Cl (2 at 3.28 and 2 at 3.29 Å) [distorted KBr₄Cl₄ hexagonal bipyramid]", "W": "6 Cl (4 at 2.34 and 2 at 2.35 Å) [WCl₆ octahedron]", "Br": "5 K (1 at 3.13, 2 at 3.21 and 2 at 4.02 Å)", "Cl1": "1 W at 2.35 Å and 2 K at 3.28 Å", "Cl2": "1 W at 2.34 Å and 2 K at 3.16 and 3.29 Å"}, "lowest_mixture_of_other_formulas": [{"formula": "K2WCl6", "space_group": "Fm-3m", "share_of_atoms": 0.75, "formation_energy_eV_per_atom": -1.645, "structure_is_from": "the Materials Project"}, {"formula": "KBr3", "space_group": "Pnma", "share_of_atoms": 0.167, "formation_energy_eV_per_atom": -1.036, "structure_is_by_analogy": true}, {"formula": "KBr", "space_group": "Fm-3m", "share_of_atoms": 0.083, "formation_energy_eV_per_atom": -1.979, "structure_is_from": "the Materials Project"}], "energy_above_that_mixture_meV_per_atom": 104}, "notes_on_the_results": {"notes": ["DFT reaches this structure both by itself and after a learned potential has taken the relaxation's first steps. No distortion of lower symmetry was looked for, except any that an order of spins or orbitals brings, so the crystal may be unstable against one.", "The magnetic order is undecided, since the lowest states are too close to rank with confidence.", "Occupations of the d shells' natural orbitals, out of 1 for each spin, with U = 3 eV on W: W, majority 0.98, 0.45 × 2, 0.32, 0.31 and minority 0.43 × 2, 0.26 × 2, 0.21.", "The electrons with a U may settle in several states, and this is the lowest that a search found in this cell.", "The band gap is direct, at Γ. Both edges of the gap belong to the majority spin. The conduction bands are as low at the zone-boundary point k = (1, 0, 0), to within 0.01 eV. Here k is in the reciprocal axes of the conventional cell.", "The gap in r²SCAN+U+rVV10 may be too narrow, but a U on Mo or W can also open a gap in a crystal that is really a metal."]}, "run_times": {"relaxation_and_ground_state": ["The learned potential PET-MAD, first guess at the structure, which DFT may not use (12 atoms): 14 s on 4 vCPUs (Intel Xeon).", "r²SCAN+U+rVV10 single point, 8 runs (12 atoms): from 12 s (36 k-points, light settings) to 36 s (24 k-points, spin-polarised) on 4 vCPUs (Intel Xeon), summing to 3.2 min.", "r²SCAN+U+rVV10 single point, 14 runs (spin-polarised): from 6 s (12 atoms, 48 k-points, light settings) to 58 s (48 atoms, 12 k-points, light settings) on 16 vCPUs, summing to 5.7 min.", "r²SCAN+U+rVV10 search for the lowest filling of the orbitals, 3 runs (12 atoms, 9 k-points, spin-polarised, light settings): 47 s to 9.0 min each on 4 vCPUs (Intel Xeon), summing to 15 min.", "r²SCAN+U+rVV10 relaxation, 4 runs (12 atoms, spin-polarised): from 8 s (24 k-points, 2 steps) to 24 s (48 k-points, 2 steps) on 16 vCPUs (Intel Xeon), summing to 74 s.", "r²SCAN+U+rVV10 single point with band energies, 3 runs (12 atoms, spin-polarised): from 16 s (120 k-points, bands at 27 k-points) to 51 s (120 k-points, bands at 111 k-points) on 16 vCPUs, summing to 85 s.", "r²SCAN+U+rVV10+SOC single point with band energies, 2 runs (12 atoms, 36 k-points): 38 s (with a search for the band edges over many further k-points) and 1.9 min (bands at 12 k-points) on 16 vCPUs (Intel Xeon).", "Together these used 4.1 vCPU-hours."]}}